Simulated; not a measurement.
{"formula": "TiS3", "space_group": "P2_1/m", "property": "a first look at the phonon spectrum and its stability", "method": {"name": "harmonic phonons in a learned potential, starting from the crystal as relaxed in r²SCAN+rVV10", "program": "the learned potential PET-OMAD", "settings": {"potential": "PET-OMAD"}, "run_in": "PET-OMAD", "by_quantity": ["standard entropy: PET-OMAD, harmonic, on a structure that the potential relaxed and DFT didn't, at 298 K", "heat capacity: PET-OMAD, harmonic, at constant volume, on a structure that the potential relaxed and DFT didn't, at 298 K", "highest phonon at Γ without LO–TO splitting: PET-OMAD, harmonic, on a structure that the potential relaxed and DFT didn't"], "in_general": "The potential, and not DFT, relaxes the crystal. Force constants come from moving each atom in a supercell. A potential has no electric fields or spins, so the LO–TO splitting is missing. In PET-MAD, 14 of 217 non-magnetic crystals known at room temperature have imaginary modes, and nine in ten of the stable ones' entropies lie within 8% of measured ones (CRC Handbook; Robie and Hemingway, 1995). The potential gives the forces, and no DFT is run. Our own scripts relax the crystal, and find the force constants and frequencies at the calculated wavevectors. phonopy interpolates, and the scripts sum over its modes.", "caveats": ["The potential has no electric fields, so a polar insulator's LO–TO splitting is missing, and the top of its spectrum may be too low. PET-OMAD learned no dispersion forces, so the low modes that move whole layers, chains or molecules are unsure."]}, "notes": ["Harmonic phonons in the learned potential PET-OMAD, which learned PBEsol, from moving each atom in a supercell at least 16 Å across. The potential itself relaxed the crystal, to 18.19 Å³ per atom, and every value here is for that structure, which DFT didn't relax. The potential has no electric fields, so a polar insulator's LO–TO splitting is missing, and the top of its spectrum may be too low. PET-OMAD learned no dispersion forces, so the low modes that move whole layers, chains or molecules are unsure.", "Dispersion: every mode's frequency in cm⁻¹ along three lines from Γ, in the reciprocal axes of the conventional cell, up to the wave that doubles the primitive cell. A point with * is interpolated."], "structure": {"cell": {"a": 4.996, "b": 3.402, "c": 8.818, "beta": 97.44}, "sites": [["Ti", "2e", 0.2155, 0.25, 0.3476], ["S", "2e", 0.0293, 0.25, 0.822], ["S", "2e", 0.6227, 0.25, 0.8254], ["S", "2e", 0.7381, 0.25, 0.4498]], "relaxed_in": "r²SCAN+rVV10", "starting_structure": "a measured one from the Crystallography Open Database"}, "values": {"has_no_imaginary_phonon_by_a_learned_potential": true, "lowest_optical_phonon_at_Γ_(negative_if_imaginary)_by_a_learned_potential_in_cm⁻¹": 72, "highest_phonon_at_Γ_without_the_LO_shift_by_a_learned_potential_in_cm⁻¹": 531, "lowest_phonon_among_the_waves_that_double_the_cell_(negative_if_imaginary)_by_a_learned_potential_in_cm⁻¹": 19, "most_imaginary_phonon_(negative_or_0_if_there_is_none)_by_a_learned_potential_in_cm⁻¹": 0, "top_of_the_phonon_spectrum_by_a_learned_potential_in_cm⁻¹": 554, "mean_phonon_frequency_by_a_learned_potential_in_cm⁻¹": 251, "ratio_of_the_lowest_phonon_gap's_upper_edge_to_its_lower_(1_if_there_is_no_gap)_by_a_learned_potential": 1.02, "zero-point_energy_by_a_learned_potential_in_meV_per_atom": 46.6, "vibrational_entropy_at_298_K_by_a_learned_potential_in_J/(K·mol_of_atoms)": 25.3, "harmonic_heat_capacity_at_298_K_by_a_learned_potential_in_J/(K·mol_of_atoms)": 21.7}, "notes_on_the_results": {"notes": ["Stability: no mode is imaginary at the wavevectors that were calculated, and the interpolation finds none between them, though it can miss a weak instability to a uniform strain.", "At Γ the optical modes are at 72, 91, 98, 100, 112, 132, 161, 212, 216, 225, 286, 286, 291, 292, 297, 318, 341, 351, 386, 531 and 531 cm⁻¹. The whole spectrum's top is 554 cm⁻¹.", "On the zone's boundary, where a wave doubles the cell, the lowest mode at each point is 19 cm⁻¹ at q = (0, 0, 1/2), 46 cm⁻¹ at q = (0, 1/2, 0), 46 cm⁻¹ at q = (0, 1/2, 1/2), 80 cm⁻¹ at q = (1/2, 0, 0), 81 cm⁻¹ at q = (1/2, 0, 1/2), 132 cm⁻¹ at q = (1/2, 1/2, 0) and 133 cm⁻¹ at q = (1/2, 1/2, 1/2). The softest has 66% of its kinetic energy on S and 34% on Ti, and moves the atoms mostly along a. Here q is in the reciprocal axes of the conventional cell.", "Branches, with each element's share of their kinetic energy: 20 from 0 to 343 cm⁻¹ (75% S, 25% Ti); 2 from 349 to 389 cm⁻¹ (52% Ti, 48% S); 2 from 522 to 554 cm⁻¹ (98% S). The widest gap between them spans 133 cm⁻¹. The lowest gap runs from 343 to 349 cm⁻¹, and the frequency of its upper edge is 1.02 times that of its lower edge.", "The mean frequency is 251 cm⁻¹. By element it is 257 for Ti and 249 for S. At 298 K the root-mean-square displacement along one axis, averaged over all directions, is 0.084 Å for Ti and 0.106 Å for S.", "The zero-point energy is 46.6 meV per atom, and the vibrational free energy, with it, is 10 meV per atom at 298 K, −97 at 600 K and −297 at 1000 K. At 298 K the entropy is 25.3 and the heat capacity at constant volume 21.7 J/(K·mol of atoms), which is 87% of 3R. These leave out anharmonicity, thermal expansion and any part of the electrons or spins.", "Along (ζ, 0, 0), ζ = 0: 0 (×3), 72, 91, 98, 100, 112, 132, 161, 212, 216, 225, 286, 286, 291, 292, 297, 318, 341, 351, 386, 531, 531; ζ = 1/8*: 21, 25, 49, 89, 98, 101, 105, 115, 137, 158, 211, 216, 228, 280, 291, 291, 292, 298, 318, 341, 354, 386, 536, 536; ζ = 1/4*: 46, 48, 92, 97, 117, 120, 122, 124, 146, 154, 211, 215, 236, 273, 291, 292, 294, 298, 323, 342, 361, 383, 545, 547; ζ = 3/8*: 66, 74, 92, 111, 129, 133, 137, 146, 157, 160, 212, 215, 243, 262, 291, 292, 293, 296, 333, 343, 368, 378, 550, 553; ζ = 1/2: 80, 82, 96, 99, 134, 136, 147, 150, 165, 166, 214, 214, 251, 251, 292, 293, 293, 294, 339, 341, 373, 374, 551, 554.", "Along (0, ζ, 0), ζ = 0: as above; ζ = 1/8*: 34, 40, 67, 79, 81, 101, 134, 136, 154, 162, 226, 228, 229, 278, 281, 289, 304, 316, 319, 336, 348, 380, 529, 530; ζ = 1/4: 58, 58, 81, 89, 122, 127, 166, 170, 181, 202, 236, 246, 246, 268, 278, 290, 310, 315, 316, 324, 362, 368, 526, 526; ζ = 3/8*: 49, 49, 125, 129, 136, 151, 181, 197, 208, 215, 239, 252, 254, 264, 283, 287, 308, 313, 313, 314, 360, 361, 522, 524; ζ = 1/2: 46 (×2), 146 (×2), 162 (×2), 185 (×2), 208 (×2), 246 (×2), 267 (×2), 284 (×2), 310 (×2), 314 (×2), 358 (×2), 523 (×2).", "Along (0, 0, ζ), ζ = 0: as above; ζ = 1/8*: 7, 10, 15, 71, 91, 98, 100, 111, 132, 160, 212, 216, 225, 286, 286, 291, 292, 297, 318, 341, 351, 387, 531, 531; ζ = 1/4*: 13, 19, 27, 69, 93, 98, 100, 110, 131, 157, 212, 216, 225, 286, 287, 291, 291, 297, 318, 341, 351, 388, 530, 531; ζ = 3/8*: 18, 25, 36, 67, 94, 98, 100, 108, 130, 155, 213, 216, 226, 286, 288, 291, 291, 297, 318, 341, 351, 389, 530, 530; ζ = 1/2: 19, 27, 39, 67, 95, 98, 100, 108, 130, 154, 213, 216, 226, 286, 288, 291 (×2), 297, 318, 341, 351, 389, 530, 530."]}, "run_times": {"this_calculation": ["The learned potential PET-OMAD, relaxation, and finite-displacement phonons in a supercell (256 atoms, 48 displacements): 30 s on 4 vCPUs (AMD EPYC).", "phonopy, phonon spectrum and thermal properties from given force constants (8 atoms): 2 s on 4 vCPUs (Intel Xeon).", "phonopy, phonon dispersion from given force constants (8 atoms): 2 s on 4 vCPUs (Intel Xeon).", "Together these used 2.3 vCPU-minutes."]}}